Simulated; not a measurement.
{"formula": "Y3Rh9Sn3As2", "space_group": "P-62m", "property": "electric field gradients and quadrupole couplings", "method": {"name": "r²SCAN", "program": "dft", "known_error": "In our tests on 74 crystals, 83 quadrupole couplings of various elements lay typically 10% from the measured ones, and within 25% four times in five, though small ones can be far off."}, "notes": ["The gradients are for atoms at rest. Vzz is the tensor's principal value of largest size. A coupling is the size of eQVzz/h, for the isotope's tabulated quadrupole moment Q (Stone, IAEA, INDC(NDS)-0833, 2021). A site's number counts its element's sites in the structure's order.", "Spin–orbit coupling is left out, which can move the gradients at and beside Sn. In our tests it moved some heavy elements' by next to nothing, and Bi's in Bi₂Se₃ by over half."], "caution": "Some of these results are doubtful; see the notes after them.", "structure": {"cell": {"a": 9.668, "c": 3.629}, "sites": [["Y", "3f", 0.3958, 0, 0], ["Rh", "3g", 0.1643, 0, 0.5], ["Rh", "6k", 0.1803, 0.7013, 0.5], ["Sn", "3f", 0.7624, 0, 0], ["As", "2c", "1/3", "2/3", 0]], "relaxed_in": "r²SCAN", "starting_structure": "a guess, made by putting other elements into another crystal's structure, and relaxing or resizing it with learned potentials"}, "values": {"sites": {"Y": {"Vzz_1e21_V_per_m2": 0.84, "asymmetry": 0.05}, "Rh1": {"Vzz_1e21_V_per_m2": 3.04, "asymmetry": 0.35}, "Rh2": {"Vzz_1e21_V_per_m2": -4.14, "asymmetry": 0.59}, "Sn": {"Vzz_1e21_V_per_m2": 0.17, "asymmetry": 0.9}, "As": {"Vzz_1e21_V_per_m2": -2.64, "asymmetry": 0.0, "Vzz_axis": "along c", "isotope": "75As", "quadrupole_coupling_size_MHz": 19.9, "highest_NQR_line_MHz": 9.94}}}, "ground_state": {"method": "r²SCAN", "program": "dft", "energy_above_hull_meV_per_atom": 0, "magnetic_order": "none"}, "notes_on_the_results": {"notes": ["By Löwdin's projections, As's p orbital along the axis of Vzz holds 1.16 electrons, and the two across it 1.18 each on average. These counts move charge from anions to cations, so they compare only between sites with like neighbours, and to about 0.03 electron. In our tests an imbalance of under 0.2 electron followed the gradient poorly.", "At Y, Rh1, Rh2 and Sn, a coarser mesh of k-points may change the gradient by up to a quarter, or by 0.04 × 10²¹ V/m² where it is small.", "Where the asymmetry is near 1, Vzz's sign and axis say little."]}, "run_times": {"this_property": ["r²SCAN single point with electric field gradients (17 atoms, 882 k-points): 24 s on 16 vCPUs (AMD EPYC).", "r²SCAN single point with electric field gradients (17 atoms, 350 k-points): 49 s on 4 vCPUs (AMD EPYC).", "r²SCAN single point (17 atoms, 350 k-points): 56 s on 4 vCPUs (AMD EPYC).", "Together these used 13 vCPU-minutes."]}}